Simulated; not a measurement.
{"formula": "K3TmSb2O6", "space_group": "P-3m1", "property": "electric field gradients and quadrupole couplings", "method": {"name": "r²SCAN", "program": "our DFT code", "known_error": "In our tests on 74 crystals, 83 quadrupole couplings of various elements lay typically 10% from the measured ones, and within 25% four times in five, though small ones can be far off."}, "notes": ["The gradients are for atoms at rest. Vzz is the tensor's principal value of largest size. A coupling is the size of eQVzz/h, for the isotope's tabulated quadrupole moment Q (Stone, IAEA, INDC(NDS)-0833, 2021). A site's number counts its element's sites in the structure's order.", "Spin–orbit coupling is left out, which can move the gradients at and beside Sb. In our tests it moved some heavy elements' by next to nothing, and Bi's in Bi₂Se₃ by over half.", "Any hyperfine field from the 4f moments of Tm is left out.", "The remaining notes are on the crystal's structure and ground state.", "Tm is calculated as trivalent, with its 4f electrons held in the core, so their moment and levels are left out. Its PAW file is pslibrary's, regenerated with an added f projector that was set by agreement with VASP.", "Tm's empty 4f level may really lie below the conduction band, and narrow the gap.", "The gap in r²SCAN is usually too narrow, unless a real 4f level lies inside it.", "The ground state's values with spin–orbit coupling are our DFT code's without it, plus the changes that VASP finds in r²SCAN, since our DFT code can't add it with our PAW files that hold 4f electrons in the core."], "values": {"sites": {"K1": {"Vzz_1e21_V_per_m2": -4.18, "asymmetry": 0.0, "isotope": "39K", "quadrupole_coupling_size_MHz": 6.09, "highest_NQR_line_MHz": 3.05}, "K2": {"Vzz_1e21_V_per_m2": 1.17, "asymmetry": 0.0, "isotope": "39K", "quadrupole_coupling_size_MHz": 1.7, "highest_NQR_line_MHz": 0.85}, "Tm": {"Vzz_1e21_V_per_m2": null}, "Sb": {"Vzz_1e21_V_per_m2": -31.7, "asymmetry": 0.0, "Vzz_axis": "along c", "isotope": "121Sb", "quadrupole_coupling_size_MHz": 417, "highest_NQR_line_MHz": 125}, "O": {"Vzz_1e21_V_per_m2": 7.65, "asymmetry": 0.16, "isotope": "17O", "quadrupole_coupling_size_MHz": 4.73, "highest_NQR_line_MHz": 1.41}}}, "structure": {"cell": {"a": 5.997, "c": 7.068}, "sites": [["K", "1a", 0, 0, 0], ["K", "2d", "1/3", "2/3", 0.3536], ["Tm", "1b", 0, 0, 0.5], ["Sb", "2d", "1/3", "2/3", 0.8206], ["O", "6i", 0.1712, 0.8288, 0.687]], "relaxed_in": "r²SCAN", "starting_structure": "a calculated one from the Alexandria database"}, "ground_state": {"method": "r²SCAN", "program": "our DFT code", "energy_above_hull_meV_per_atom": 0, "magnetic_order_without_4f_moments": "none"}, "notes_on_the_results": {"notes": ["In 10²¹ V/m², Vzz comes out as −3.86 (asymmetry 0.00) at Tm. That isn't given as a value, since the 4f electrons are frozen as a round shell, which leaves out their own gradient.", "By Löwdin's projections, Sb's p orbital along the axis of Vzz holds 1.02 electrons, and the two across it 0.60 each on average. These counts move charge from anions to cations, so they compare only between sites with like neighbours, and to about 0.03 electron. In our tests such counts followed large changes of a gradient, but not always those of about 10%."]}, "run_times": {"this_property": ["Our DFT code, r²SCAN single point with electric field gradients (12 atoms, 243 k-points): 22 s on 4 vCPUs (Intel Xeon).", "Our DFT code, r²SCAN single point (12 atoms, 243 k-points): 14 s on 4 vCPUs (Intel Xeon).", "Together these used 2.4 vCPU-minutes."]}}